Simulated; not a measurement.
{"formula": "Eu3As2S8", "space_group": "R-3c", "property": "Mössbauer parameters", "of": {"nucleus": "151Eu"}, "method": {"name": "r²SCAN+rVV10", "program": "dft", "known_error": "In our tests its isomer shifts missed 26 measured ones by 1.3 mm/s on average, of a range of 14."}, "notes": ["The parameters are for atoms at rest. Velocities are for the γ ray of 21.54 keV. The coupling is eQVzz, for the ground level's tabulated quadrupole moment Q of +903 mb (Stone, IAEA, INDC(NDS)-0833, 2021).", "The isomer shift is against EuF₃, from the density at the nucleus by a straight line that is fitted to the measured shifts of 26 sites. It spreads the shifts of Eu(II) about half as widely again as they are measured. For Eu(III) it has held only in oxides and a fluoride. Beside Cl and Br, r²SCAN left that ion partly divalent, and its shift 4 mm/s too low. We haven't compared this nucleus's calculated couplings with measured ones.", "Spin–orbit coupling is left out, which can move the gradients at and beside Eu. In our tests it moved some heavy elements' by next to nothing, and Bi's in Bi₂Se₃ by over half.", "The gradients are those of the magnetic state, whose order, uneven filling of the orbitals or slight distortion can give a site a gradient or an asymmetry that the structure's symmetry forbids.", "The remaining notes are on the crystal's structure and ground state.", "r²SCAN can make the volume of a compound of divalent Eu 5% too small.", "r²SCAN puts europium's filled 4f states too high, so the real gap may be much wider than r²SCAN's.", "r²SCAN+rVV10 can choose the wrong magnetic order, or give one to a crystal that really has none."], "caution": "The crystal's structure or ground state is in some doubt; see the notes after the results.", "structure": {"cell": {"a": 9.078, "c": 27.301}, "sites": [["Eu", "18e", 0.3216, 0, 0.25], ["As", "12c", 0, 0, 0.1599], ["S", "12c", 0, 0, 0.0788], ["S", "36f", 0.0369, 0.2435, 0.6858]], "relaxed_in": "r²SCAN+rVV10", "starting_structure": "a measured one from the Crystallography Open Database"}, "values": {"sites": {"Eu": {"isomer_shift_mm_per_s": -11.6, "quadrupole_coupling_mm_per_s": -15.39, "Vzz_1e21_V_per_m2": -12.2, "asymmetry": 0.38, "Vzz_axis": "at 39° to its shortest bond (to S)"}}}, "ground_state": {"method": "r²SCAN+rVV10", "program": "dft", "energy_above_hull_meV_per_atom": 39, "magnetic_order": "antiferromagnetic", "kind_of_order_is_decided_in_this_method": false}, "notes_on_the_results": {"notes": ["No hyperfine field is given, since in our tests at Eu and Gd its contact part was 3 to 8 times the whole measured field.", "The remaining notes are on the crystal's structure and ground state.", "Its volume ends 5% smaller than in the measured structure from which it began, which is beyond the usual error.", "The magnetic order is undecided, since the lowest states are too close to rank with confidence.", "The gap depends on the order: in r²SCAN+rVV10 and on the same k-points, another state, with a net moment of 7.0 μB per formula unit, has a gap that is 0.07 eV narrower."]}, "run_times": {"this_property": ["r²SCAN+rVV10 single point with electric field gradients (26 atoms, 4×4×4 k-mesh, spin-polarised): 98 s on 16 vCPUs (AMD EPYC)."]}}